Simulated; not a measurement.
{"formula": "Sr2Ca2Ni3C5", "space_group": "C2/m", "property": "plasma frequency and Fermi velocity", "method": {"name": "r²SCAN", "program": "The DFT code and BoltzTraP2 26.3.1", "known_error": "In our tests on 28 metals, its plasma frequencies missed the measured ones by 13% in the median and were mostly too high, most of all in the magnets Fe and FeSn, at 1.7 and 2.6 times the measured."}, "notes": ["BoltzTraP2 interpolated the bands from 793 irreducible k-points. The sums over the Fermi surface are at 300 K, without spin–orbit coupling. The plasma frequency is Drude's, unscreened. All electrons are taken to have one mean free path λ, which isn't calculated. Correlations that make electrons heavier are left out."], "caution": "Some of these results are doubtful; see the notes after them.", "structure": {"cell": {"a": 11.134, "b": 3.81, "c": 9.886, "beta": 109.33}, "sites": [["Sr", "4i", 0.2497, 0, 0.8338], ["Ca", "4i", 0.1041, 0, 0.4025], ["Ni", "2a", 0, 0, 0], ["Ni", "4i", 0.4713, 0, 0.1706], ["C", "2b", 0, 0.5, 0], ["C", "4i", 0.3352, 0, 0.3945], ["C", "4i", 0.41, 0, 0.3184]], "relaxed_in": "r²SCAN", "starting_structure": "a calculated one from the Open Quantum Materials Database"}, "values": {"plasma_frequency_eV": 1.38, "rms_fermi_velocity_1e5_m_per_s": 2.57, "resistivity_times_mean_free_path_1e-16_ohm_m2": 69.9, "lowest_plasma_frequency_eV": 0.68, "highest_plasma_frequency_eV": 1.91, "resistivity_times_mean_free_path_along_best_axis_1e-16_ohm_m2": 39.4, "resistivity_times_mean_free_path_along_worst_axis_1e-16_ohm_m2": 250}, "ground_state": {"method": "r²SCAN", "program": "dft", "energy_above_hull_meV_per_atom": 32, "magnetic_order": "none"}, "notes_on_the_results": {"notes": ["The plasma frequency is 1.91 eV at 6° from c, 1.28 along b and 0.68 at 6° from the normal to the bc plane, with a root mean square of 1.38. On their own k-mesh, these sums have 0.18 states per eV and atom at the Fermi level.", "The resistivity times λ is 39.4 × 10⁻¹⁶ Ω m² at 5° from c, 73.8 along b and 250 at 5° from the normal to the bc plane, with a harmonic mean of 69.9.", "In this method it has few carriers, whose number rests on a slight overlap of the bands, so these figures are only rough.", "The remaining notes are on the crystal's structure and ground state.", "The crystal lies 32 meV per atom above another structure of this formula, one from our own calculations in space group C2/m too but with its atoms arranged differently."]}, "run_times": {"this_property": ["r²SCAN single point with band energies, 5 runs (12 atoms, 240 k-points): from 14 s (bands at 111 k-points) to 39 s (bands at 320 k-points) on 16 vCPUs, summing to 2.1 min.", "BoltzTraP2, band interpolation and Boltzmann transport, 3 runs (12 atoms, 4 bands): from 3 s (111 irreducible k-points) to 4 s (793 irreducible k-points) on 4 vCPUs (AMD EPYC), summing to 10 s.", "Together these used 35 vCPU-minutes."]}}